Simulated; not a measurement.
{"property": "binding energies and charge levels of a defect pair", "host": "silicon", "formula": "Si", "space_group": "Fd-3m", "defect": "In on a site of Si next to P on a site of Si", "symbol": "In_Si–P_Si", "method": "The defects' values and the gaps are calculated by DFT, and not measured. The main ones are the hybrid HSE06's, with r²SCAN's beside them where those were obtained. The program is the DFT code, a plane-wave PAW code, at 420 eV, with one mean-value k-point in each supercell. In every functional the cell is held at r²SCAN's lattice, and the host's sites and the distances between them are r²SCAN's. At each charge r²SCAN relaxed many starts in the small cell (sites, bonds made or broken, spins and random moves), and the best of those in the main cell. HSE06 then relaxed the best few at the charges that might be stable, with further starts where a carrier might settle on one atom. In the main cell the lowest states' energies add r²SCAN's change from that k-point to a 2×2×2 mesh. Charged cells have Kumagai and Oba's correction (Phys. Rev. B 89, 195205), by our own code, with the static permittivity. Band edges are the perfect crystal's in the same functional, a hybrid's from a coarse mesh plus r²SCAN's change to a fine one, and they aren't shifted to the measured gap. As a check of the size, r²SCAN's lowest structures were relaxed again in the large cell. There is no spin–orbit coupling, dispersion term or vibrational energy. Each run's spin is collinear and fixed. Open shells with no net spin were tried only on dangling bonds in a covalent crystal, or where some moments had turned over by themselves. Holes on separate anions were mostly tried only with parallel spins, so their net spin is undecided.", "known_error": "Against 60 measured levels of pairs, most of them in Si and none a deep one in an oxide, this method's HSE06 missed by 0.09 eV on average and by at most 0.42, so close levels or spins may be in the wrong order, and 14 of the 60 came out metastable or at or beyond a band's edge. Against 18 measured binding energies HSE06 missed by 0.21 eV on average and by at most 0.74, nearly always binding too strongly. Other functionals' values weren't checked against measurements. Levels in wide-gap oxides and nitrides are probably less sure, since they move with the share of exact exchange. The large cell moved about 95% of r²SCAN's levels and bindings by 0.09 eV or less, though it tends to move a layered host's further. Searching 61 defects again, with three times the random moves, found a lower state in HSE06 for 5 of them, by 0.2 to 0.5 eV, and at 7 of 183 stable charges.", "definitions": "The two parts are nearest neighbours of their kinds of site, and an interstitial lies beside its partner or on an atom beside it. A binding energy is the separate parts' energy less the pair's, so it's positive where they attract. At a fixed charge the parts share it in the cheapest way that their counted states allow, which may leave a hole (h⁺) or an electron (e⁻) to the crystal. At a given Fermi level each has its own stable charge, and electrons come and go at that level. A neutral defect is the lowest of its neutral state and its charged ones with their carriers given to the crystal, at the band's edge or self-trapped. Each charge has the lowest sites, shape and spin that were found for it, so a level may join states on unlike sites. Levels are thermodynamic. Stable charges, structures and unlabelled values are HSE06's. A level at or just beyond an edge is of a localised state, and may lie inside the real gap, above all where HSE06's is too narrow. Another functional's values are for the same charges, from its own valence band, and may lie outside its own gap. They're left out where no such state was obtained in it, or its lowest isn't counted. A state isn't counted if a carrier has over 30% of its weight spread on the far half of the atoms, so shallow, hydrogen-like levels are missing, and such a donor or acceptor shows as charged across the gap. Nor is one in which the host breaks down at an extreme charge, by joining its anions with more holes than the parts bring or by further atoms leaving their sites, though most that have a milder charge's shape do count, as do most pairs with v_O at +2. Such states weren't searched in full. A state's energy is its cell's less the perfect cell's, with its electrons exchanged at the valence band's top and no reservoir for its atoms. Its nearest atoms are in Å from its middle. An atom's moment is the spin in its share of the cell, which can be a neighbour's dangling bond's. A small v is a vacancy.", "notes_with_values_in_HSE06_unless_they_name_another_method": [], "band_gap_eV": {"HSE06": 1.14, "r2SCAN": 0.77}, "binding_energies": {"at_fixed_charge": [{"reaction": "In_Si(-1) + P_Si(+1) → In_Si–P_Si(0)", "binding_eV": {"HSE06": 0.88, "r2SCAN": 0.86, "r2SCAN_in_the_large_cell": 0.86}}], "by_fermi_level_in_HSE06": [{"fermi_level": "the valence band's top", "reaction": "In_Si(0) + P_Si(+1) + e⁻ → In_Si–P_Si(0)", "binding_eV": {"HSE06": 0.74}}, {"fermi_level": "mid-gap", "reaction": "In_Si(-1) + P_Si(+1) → In_Si–P_Si(0)", "binding_eV": {"HSE06": 0.88}}, {"fermi_level": "the conduction band's bottom", "reaction": "In_Si(-1) + P_Si(+1) → In_Si–P_Si(0)", "binding_eV": {"HSE06": 0.88}}], "between_neutral_defects_in_HSE06": {"binding_eV": {"HSE06": 1.89}, "with_their_carriers_in_the_crystal": ["P_Si(+1)"]}, "further_apart_in_r2SCAN": {"charge": 0, "about": "Some pairings beyond nearest neighbours, on the nearest pair's kinds of site, each relaxed once at its spin, with no search. A negative energy means that it's bound more strongly.", "pairings": [{"sites_apart_Å": 3.85, "energy_above_the_nearest_pair_eV": {"r2SCAN": 0.53}}, {"sites_apart_Å": 4.52, "energy_above_the_nearest_pair_eV": {"r2SCAN": 0.63}}, {"sites_apart_Å": 5.45, "energy_above_the_nearest_pair_eV": {"r2SCAN": 0.65}}]}}, "stable_charges_in_HSE06": [0], "charge_transition_levels": [], "parts_alone": {"In_Si": {"stable_charges_in_HSE06": [0, -1], "charge_transition_levels": [{"transition": "(0/-1)", "above_valence_band_eV": {"HSE06": 0.14}, "below_conduction_band_in_HSE06_eV": 1.01}]}, "P_Si": {"stable_charges_in_HSE06": [1], "charge_transition_levels": []}}, "states": [{"method": "HSE06, with r²SCAN's change to the finer mesh in its energy", "charge": 0, "stable_for_fermi_levels_eV": [0.0, 1.14], "net_spin_μB": 0, "structure": "One In lies on a 4-fold site of Si, with 3 Si at 2.52 Å and 1 P at 2.56 Å. One P lies on a 4-fold site of Si, with 3 Si at 2.30 Å and 1 In at 2.56 Å. Those two atoms are 2.56 Å apart.", "energy_eV": {"HSE06": -5084.806}, "of_which_Kumagai_Oba_correction_eV": 0, "nearest_atoms": ["In -0.74 0.74 0.74", "P 0.74 -0.74 -0.74", "Si 2.02 -2.02 0.69", "Si -0.69 -2.02 -2.02", "Si 2.02 0.69 -2.02", "Si -2.17 2.17 -0.75", "Si 0.75 2.17 2.17", "Si -2.17 -0.75 2.17"]}], "search": {"charges_tried": [-2, -1, 0, 1, 2], "r2SCAN_relaxations_in_the_small_cell": 212, "r2SCAN_relaxations_in_the_main_cell": 5, "HSE06_relaxations": 1}, "host_crystal": {"lattice": "relaxed in r²SCAN", "primitive_cell_Å": ["0.0000 2.7221 -2.7221", "-2.7221 -2.7221 0.0000", "0.0000 2.7221 2.7221"], "atoms_Å": ["Si -2.0415 0.6805 -2.0416", "Si -0.6805 2.0416 2.0416"], "static_permittivity_in_r2SCAN_xx_yy_zz": [11.7, 11.7, 11.7], "supercells": {"small": {"atoms": 64, "nearest_image_Å": 10.9}, "main": {"atoms": 216, "nearest_image_Å": 16.3, "matrix": [[-3, -6, -3], [-3, 0, 3], [-3, 0, -3]], "k_point": [0.23, -0.23, -0.25]}, "large": {"atoms": 512, "nearest_image_Å": 21.8}}}, "run_times": ["search of many r²SCAN relaxations, four at a time, in the small cell, 9 runs (64 atoms): 461 to 1,343 s each on 16 vCPUs (AMD EPYC).", "r²SCAN relaxation, in the main cell, 9 runs: 70 to 308 s each on 8 vCPUs (AMD EPYC).", "HSE06 band edges, in the primitive cell (2 atoms): 7 s on 32 vCPUs (AMD EPYC).", "r²SCAN band edges, in the primitive cell, 2 runs (2 atoms): 6 to 14 s each on 32 vCPUs (AMD EPYC).", "HSE06 relaxation, in the main cell, 2 runs: 7 to 8 s each on one H100.", "r²SCAN single point, in the main cell on 2×2×2 k-points, 6 runs: 87 to 145 s each on 16 vCPUs (AMD EPYC).", "r²SCAN single point, in the main cell: 76 s on 8 vCPUs (AMD EPYC).", "r²SCAN relaxation, in the large cell: 113 s on 32 vCPUs (AMD EPYC).", "r²SCAN relaxation, in the large cell: 9 s on one H100."]}